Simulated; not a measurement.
{"formula": "TiO(SeO4)", "space_group": "C2/c", "property": "refractive index and optical absorption", "method": {"name": "r²SCAN by independent particles, moved to HSE06's gap, without excitons, local fields, phonons or spin–orbit coupling", "program": "dft", "known_error": "In our tests on 54 crystals with direct gaps over 1.2 eV, it missed the refractive index measured below the gap by 3% on average, while Abbe numbers were about a quarter too high, and absorption near the edge was often only half the measured."}, "notes": ["The onsets share the error of HSE06's gap. In our tests on 35 oxides of early transition metals to which it gave over 4 eV, HSE06's gap was always wider than the measured one, mostly an edge of absorption, by 1.0 eV on average.", "Coordinates of k are in the reciprocal axes of the conventional cell.", "The remaining notes are on the crystal's structure and ground state.", "In a wide-gap oxide of Ti, V, Nb, Ta, Mo or W, the gap in r²SCAN is typically 0 to 15% below the measured edge of absorption, by our tests."], "values": {"refractive_index_at_long_wavelengths": 1.97, "electronic_permittivity": 3.89, "refractive_index_at_589_nm": 2.03, "refractive_index_at_589_nm_by_polarisation": {"at 28° from a": 1.92, "along b": 2.03, "at 29° from c": 2.14}, "birefringence_at_long_wavelengths": 0.187, "birefringence_at_589_nm": 0.219, "abbe_number": 23, "onset_of_direct_absorption_at_1_per_μm_eV": 4.43, "onset_above_band_gap_eV": 0.07, "onset_of_direct_absorption_at_10_per_μm_eV": 4.64, "direct_absorption_at_589_nm_per_μm": 0, "efficiency_of_an_ideal_solar_cell_0.5_μm_thick_by_direct_absorption_percent": 0.0}, "structure": {"cell": {"a": 5.321, "b": 14.18, "c": 9.767, "beta": 90.97}, "sites": [["Ti", "4c", 0.25, 0.25, 0], ["Ti", "4e", 0, 0.5926, 0.25], ["Se", "8f", 0.2482, 0.1091, 0.5647], ["O", "8f", 0.0346, 0.1513, 0.9112], ["O", "8f", 0.0477, 0.3041, 0.4055], ["O", "8f", 0.1856, 0.3283, 0.8498], ["O", "8f", 0.2173, 0.4756, 0.3269], ["O", "8f", 0.2361, 0.4303, 0.5938]], "relaxed_in": "r²SCAN", "starting_structure": "a guess, made by putting other elements into another crystal's structure, and relaxing or resizing it with learned potentials"}, "ground_state": {"method": "r²SCAN", "program": "dft", "energy_above_hull_meV_per_atom": 19, "magnetic_order": "none"}, "notes_on_the_results": {"notes": ["Every transition is moved up by 1.26 eV, which makes the least direct gap 4.39 eV, as in HSE06. That is also its band gap, to within 0.02 eV.", "The transition across r²SCAN's least direct gap, at a point near k = (0, 0.83, 0), is weak: its Kane energy 2|p|²/m is 0.05 eV, as a mean over polarisations. The first transition at that point whose mean Kane energy is 1 eV or more lies 0.85 eV higher.", "Some polarisation reaches 1 per μm at 4.40 eV, and at 4.51 eV all of them do, a spread of 0.10 eV. The first polarisation lies at 42° from a and the last at 41° from c, 89° apart.", "Up to 11 eV, the mean ε₂, smoothed by 0.1 eV, has peaks of 6.5 at 5.3 eV, 4.0 at 6.7 eV and 2.7 at 10.2 eV.", "The remaining notes are on the crystal's structure and ground state.", "An estimate puts this formula's other structure higher. It rests on a stored DFT result in the DFT code's r²SCAN+rVV10, shifted by a fit to the scale of the DFT code's r²SCAN. Only the shift depends on a structure that a learned potential relaxed."]}, "run_times": {"this_property": ["HSE06 single point with band energies (28 atoms, 20 k-points, bands at 9 k-points): 40 s on 16 vCPUs (AMD EPYC).", "r²SCAN single point with independent-particle optics (28 atoms, 45 k-points, 217 bands, k·p interpolation between the k-points): 2.4 min on 4 vCPUs (AMD EPYC).", "r²SCAN single point with independent-particle optics (28 atoms, 45 k-points, 1 k-point for the optics, 64 empty bands): 34 s on 4 vCPUs (AMD EPYC).", "Together these used 22 vCPU-minutes."]}}